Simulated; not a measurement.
{"formula": "Mn2CrGe", "space_group": "Fm-3m", "property": "magnetic ground state among collinear orders", "method": {"name": "r²SCAN", "program": "dft", "known_error": "On metals of V to Ni other than oxides and halides in our tests, it told rightly whether a magnet has a net moment or is an antiferromagnet in 82 of 96, made strong magnets' net moments 14% too large on average, and gave moments to 13 of 22 that have no magnetic order. Its competing phases and elements may have used any of our builds. Put on one zero, their energies agreed within 0.13 meV per atom in nine of ten, but about one magnetic run in fifty ended in another state."}, "notes": ["The moments are spins alone, and a site's is that within a sphere whose radius is about 0.4 of its atom's shortest bond.", "Moments that are too large can reverse the polarisation's sign, as they do in iron.", "r²SCAN puts the magnetic metals Cr, Fe and Co too low in energy beside many of their compounds, so one that has been made can seem unstable, most of all where that element is among its competing phases.", "In our tests r²SCAN made most magnetic metals' net moments too large, a few by over half. A weak moment can be several times too large, and even a large one may not be real.", "r²SCAN's large moments on Mn made several metals' volumes over 5% too large in our tests."], "caution": "Some of these results are doubtful; see the notes after them.", "values": {"magnetic_order": "ferrimagnetic", "kind_of_order_is_decided_in_this_method": true, "net_moment_μB_per_formula_unit": 3.97, "magnetisation_T": 0.79, "site_moments_μB": {"Mn": 3.74, "Cr": -3.35}, "spin_polarisation_at_fermi_level_percent": -49, "list_of_orders": [{"order": "the ground state's order (spins opposed in all of the Cr–Mn pairs at 2.67 Å and none of the Mn–Mn pairs at 3.08 Å)", "energy_meV_per_magnetic_atom": 0}, {"order": "spins opposed in 3/4 of the Cr–Mn pairs at 2.67 Å and half of the Mn–Mn pairs at 3.08 Å", "energy_meV_per_magnetic_atom": 215}, {"order": "spins opposed in half of the Cr–Mn pairs at 2.67 Å and 2/3 of the Mn–Mn pairs at 3.08 Å", "energy_meV_per_magnetic_atom": 233}]}, "structure": {"cell": {"a": 6.163}, "sites": [["Mn", "8c", 0.25, 0.25, 0.25], ["Cr", "4a", 0, 0, 0], ["Ge", "4b", 0.5, 0.5, 0.5]], "relaxed_in": "r²SCAN", "starting_structure": "a calculated one from the Alexandria database"}, "ground_state": {"method": "r²SCAN", "program": "dft", "energy_above_hull_meV_per_atom": 68}, "notes_on_the_results": {"notes": ["By their coarse meshes of k-points, the list's energies can be several meV off.", "The polarisation is averaged over about 0.1 eV, and is negative since it favours the minority spin.", "Spins are opposed in all of the Cr–Mn pairs at 2.67 Å and in none of the Mn–Mn pairs at 3.08 Å.", "This is the lowest state found from 12 collinear starts. The list's distances and energies, per Mn or Cr atom, are from rougher runs with fewer k-points, on the structure relaxed from parallel spins. Some spins of a parallel start turned over by themselves, so there is no relaxed parallel state to compare with. The list leaves out further states, from +266 up."]}}